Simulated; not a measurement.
{"material": "amorphous SiO₂/largely crystalline HfO₂ with an oxide layer of 50% Sr and 50% Y", "family": "dipole layers between amorphous silica and largely crystalline hafnia", "design": {"dopant": "Sr", "codopant": "Y", "share": 50}, "added_cations_1e14_per_cm2": {"Sr": 3.63, "Y": 3.63}, "method": "Learned potentials made this structure. NEP89 quenched the two films, and PET-MAD relaxed them, and then, with every mass set to 25 u, melted the middle of the stack at 5000 K, held it at 3200 K for 4.5 ps, cooled it to 1400 K in 9 ps and then to 100 K, and relaxed it. r²SCAN at 500 eV (PAW, Γ point, dipole correction) then relaxed it for up to 12 steps, towards 0.12 eV/Å. Atoms tagged 0 stayed where the potentials put them, and those tagged 2 moved as one body. The undoped stacks' and crystalline oxides' values were calculated beforehand in the DFT code, with the same PAW files. A threshold shift is the vacuum step of a blank, which is the same stack with a layer of HfO₂, less this stack's.", "check_against_measurements": "This method missed its check: for six elements, differences between mean shifts were 0.32 V off, where 0.25 was allowed and predicting no change gives 0.44. That supports a large change's direction, and not its size. The other quantities are unchecked. Measured with Sr alone, in other stacks: the most negative of five caps of unknown dose (Kirsch et al., Applied Physics Letters, 2008), whose shifts were 0.25 to 0.6 V in size (Sivasubramani et al., VLSI Symposium 2007). Measured with Y alone, in other stacks: −0.14 V for 0.1 nm of its oxide, and −0.22 V for 0.7 nm (Zheng et al., IEEE Transactions on Electron Devices, 2022).", "limits": "There is no silicon channel, gate metal or fixed charge, and the layer was put at the interface by hand. The potentials have no explicit long-range electrostatics. PET-MAD's energies favour large dipoles more than r²SCAN's do, so it probably exaggerates differences between layers. The slab's free faces can set its gap. The melt's height is fixed by an assumed volume for each oxide, which the added thickness mostly repeats.", "note": "This is one small glass. Its step scatters from glass to glass by 0.6 to 1.2 V, depending on the layer, so only the mean of many is a prediction. A state's shares are as the DFT code divides it among the atoms, and another division would give other shares.", "zero_of_the_shifts": "The blank only adds HfO₂ to HfO₂, which should shift nothing, yet its vacuum step lies 0.26 ± 0.05 V from that of the stack with no layer, for an unknown cause. So the zero of these shifts is unsure by about that much, and those from the blank were mostly more negative than the measured ones.", "threshold_shift_of_all_cells_V": {"mean": -0.611, "standard_error": 0.078, "cells": 128, "mean_from_the_stack_with_no_layer": -0.346}, "r2SCAN": {"vacuum_step_hafnia_less_silica_eV": 0.341, "slab_gap_eV": 3.367, "highest_filled_state_shares": {"O": 0.94, "Si": 0.01, "Hf": 0.02, "Y": 0.02, "Sr": 0.01}, "lowest_empty_state_shares": {"O": 0.66, "Si": 0.23, "Hf": 0.0, "Y": 0.1, "Sr": 0.01}, "threshold_shift_V": -1.958, "largest_force_left_eV_per_angstrom": 0.107, "dopants": {"Sr": {"effective_coordination_number": 5.21, "oxygen_bond_angstrom": 2.484, "share_of_its_oxygens_on_Si": 0.47, "share_of_its_oxygens_on_Hf": 0.63}, "Y": {"effective_coordination_number": 4.12, "oxygen_bond_angstrom": 2.195, "share_of_its_oxygens_on_Si": 0.71, "share_of_its_oxygens_on_Hf": 0.47}}, "Si_O_Si_bridges": 39, "oxygens_on_one_Si": 18, "O_O_bonds": 0}, "structure_from_the_learned_potentials": {"cell_angstrom": [10.5, 10.5, 29.0], "elements": "O O O O Si O Si O O O O O Si O O Si Si Si O Si Si O O O Si O Si O O Si O O O Si O O O O O Si Si O O Si O O O O O Si Si O O O O O O Si Si O Si O O O Si Si O O Si O O Si O O Hf Hf O O O O O O O O O Hf Hf O Hf O Hf Hf Hf Hf O O Hf O Hf O O O O O O O O Hf Hf O Hf Hf Hf O O O Hf O O O O O O Hf O Hf O O O O O O Hf Hf O O O Hf O O O O Hf Hf O Y O Sr O O Sr O Sr O O O Y Y O Sr O Y", "tags": "101100001101111010111001000011101101111100010001011101000000111001010010112112121122211212111222212212111212222211222221211211111212212111122212111111111111111111", "positions_angstrom": [[4.989, 6.505, 10.35], [8.443, 6.073, 7.724], [5.07, 10.33, 11.718], [7.19, 1.431, 11.773], [9.724, 2.888, 8.205], [2.887, 0.908, 7.91], [4.263, 3.494, 6.878], [10.034, 6.24, 5.714], [0.935, 9.374, 9.906], [2.117, 9.69, 12.12], [4.219, 4.968, 6.211], [9.188, 6.316, 10.298], [3.494, 1.729, 9.133], [5.994, 4.828, 12.133], [8.517, 9.184, 16.496], [7.697, 0.242, 5.735], [5.186, 3.839, 13.192], [8.454, 5.959, 6.091], [0.15, 0.86, 11.411], [3.902, 6.211, 14.174], [5.715, 6.39, 11.791], [3.634, 6.554, 8.072], [2.22, 6.694, 5.908], [2.426, 0.043, 17.758], [1.938, 1.7, 6.823], [7.77, 4.581, 5.5], [6.352, 8.117, 5.994], [4.83, 7.526, 5.85], [7.428, 4.453, 9.542], [5.146, 10.03, 10.134], [7.553, 7.254, 14.616], [3.028, 2.708, 6.122], [8.916, 8.886, 8.995], [8.718, 5.307, 9.124], [8.655, 2.882, 7.018], [8.978, 1.966, 9.323], [4.205, 8.863, 9.564], [3.822, 4.68, 13.576], [7.091, 7.245, 11.642], [1.468, 0.117, 10.949], [7.491, 9.409, 8.378], [9.236, 10.458, 5.291], [0.541, 7.594, 7.809], [1.99, 0.418, 16.205], [6.641, 9.567, 5.262], [3.904, 3.24, 8.47], [10.012, 4.357, 8.84], [6.731, 9.846, 9.75], [6.643, 8.289, 7.577], [3.735, 7.218, 9.599], [8.885, 6.377, 14.514], [5.877, 0.558, 14.042], [7.672, 0.173, 7.369], [9.57, 8.234, 11.964], [0.144, 10.117, 7.576], [0.609, 8.67, 5.408], [5.844, 3.1, 6.706], [0.024, 8.908, 8.657], [0.727, 7.261, 6.208], [7.322, 1.73, 5.183], [8.672, 6.896, 11.721], [4.827, 7.027, 13.013], [2.539, 7.153, 14.072], [1.306, 0.767, 5.651], [0.179, 10.134, 5.946], [5.78, 1.113, 12.579], [0.671, 2.4, 7.624], [9.002, 5.825, 12.905], [3.73, 6.478, 6.475], [7.495, 7.1, 5.449], [4.97, 1.064, 9.454], [7.357, 3.101, 6.089], [7.555, 7.58, 18.391], [4.714, 3.973, 17.815], [7.393, 7.174, 23.389], [0.998, 3.692, 19.68], [8.494, 1.608, 16.471], [8.541, 1.925, 23.817], [4.979, 7.087, 18.099], [8.867, 3.676, 22.004], [10.148, 3.392, 18.235], [10.25, 8.747, 20.115], [3.291, 5.421, 23.814], [0.893, 3.672, 21.811], [0.854, 8.924, 23.77], [1.264, 0.274, 19.613], [8.988, 1.753, 18.469], [8.542, 8.923, 23.817], [5.713, 3.737, 19.546], [6.142, 3.677, 21.804], [9.07, 8.906, 18.425], [6.134, 0.426, 19.692], [1.195, 7.202, 19.57], [7.393, 3.674, 23.39], [3.297, 8.928, 23.813], [6.1, 8.926, 23.758], [4.733, 8.927, 22.284], [2.182, 5.282, 19.058], [9.984, 8.925, 22.295], [3.296, 1.925, 23.813], [5.213, 8.951, 20.021], [3.612, 3.674, 21.996], [0.732, 1.399, 15.994], [4.629, 6.221, 15.609], [10.293, 0.11, 18.1], [3.617, 7.175, 22.004], [10.369, 5.54, 20.148], [4.732, 1.926, 22.284], [7.396, 0.173, 23.39], [0.852, 1.926, 23.772], [9.984, 1.926, 22.296], [2.146, 3.673, 23.394], [1.258, 7.344, 16.049], [2.051, 5.542, 16.194], [8.865, 7.178, 21.999], [6.096, 5.425, 23.761], [2.146, 7.174, 23.395], [6.143, 7.173, 21.802], [0.895, 7.177, 21.81], [2.351, 8.992, 19.799], [3.616, 0.177, 21.997], [2.511, 7.541, 17.744], [4.759, 5.465, 20.22], [2.151, 0.174, 23.396], [2.114, 2.048, 19.605], [6.157, 6.9, 19.718], [1.295, 9.452, 15.65], [4.924, 1.962, 20.241], [5.186, 0.177, 18.04], [0.848, 5.429, 23.762], [7.145, 5.165, 19.413], [8.538, 5.427, 23.814], [4.73, 5.424, 22.286], [3.554, 5.624, 17.491], [6.1, 1.927, 23.757], [9.123, 0.526, 13.903], [7.993, 10.406, 19.228], [9.669, 0.143, 15.728], [10.497, 7.383, 17.808], [8.869, 0.174, 22.004], [0.895, 0.174, 21.815], [6.144, 0.174, 21.804], [3.906, 9.076, 18.194], [9.98, 5.428, 22.29], [4.575, 8.936, 16.249], [1.31, 7.698, 12.208], [10.29, 7.217, 14.673], [8.979, 5.4, 17.933], [2.438, 7.049, 10.514], [3.252, 0.901, 15.372], [5.292, 1.819, 16.207], [4.873, 2.469, 12.295], [8.475, 3.022, 14.424], [10.128, 1.787, 20.216], [2.54, 1.268, 10.367], [6.102, 3.419, 14.413], [6.379, 7.824, 16.313], [8.893, 10.407, 11.946], [7.115, 2.324, 18.94], [3.868, 9.564, 14.02], [8.866, 5.11, 15.496], [7.001, 2.446, 9.801]]}, "structure_after_r2SCAN": {"cell_angstrom": [10.5, 10.5, 29.0], "elements": "O O O O Si O Si O O O O O Si O O Si Si Si O Si Si O O O Si O Si O O Si O O O Si O O O O O Si Si O O Si O O O O O Si Si O O O O O O Si Si O Si O O O Si Si O O Si O O Si O O Hf Hf O O O O O O O O O Hf Hf O Hf O Hf Hf Hf Hf O O Hf O Hf O O O O O O O O Hf Hf O Hf Hf Hf O O O Hf O O O O O O Hf O Hf O O O O O O Hf Hf O O O Hf O O O O Hf Hf O Y O Sr O O Sr O Sr O O O Y Y O Sr O Y", "tags": "101100001101111010111001000011101101111100010001011101000000111001010010112112121122211212111222212212111212222211222221211211111212212111122212111111111111111111", "positions_angstrom": [[5.053, 6.524, 10.269], [8.443, 6.073, 7.724], [5.095, 10.382, 11.672], [7.243, 1.454, 11.674], [9.724, 2.888, 8.205], [2.887, 0.908, 7.91], [4.263, 3.494, 6.878], [10.034, 6.24, 5.714], [0.967, 9.384, 9.871], [2.14, 9.69, 12.095], [4.219, 4.968, 6.211], [9.309, 6.392, 10.213], [3.524, 1.723, 9.121], [6.103, 4.829, 11.998], [8.732, 9.234, 16.309], [7.697, 0.242, 5.735], [5.337, 3.872, 13.111], [8.454, 5.959, 6.091], [0.222, 0.924, 11.32], [4.085, 6.247, 14.096], [5.827, 6.397, 11.68], [3.634, 6.554, 8.072], [2.22, 6.694, 5.908], [2.612, 0.105, 17.587], [1.938, 1.7, 6.823], [7.77, 4.581, 5.5], [6.352, 8.117, 5.994], [4.83, 7.526, 5.85], [7.47, 4.513, 9.571], [5.158, 10.04, 10.103], [7.77, 7.343, 14.451], [3.028, 2.708, 6.122], [8.917, 8.885, 8.97], [8.761, 5.341, 9.124], [8.655, 2.882, 7.018], [8.96, 1.981, 9.316], [4.206, 8.881, 9.538], [3.984, 4.709, 13.515], [7.189, 7.258, 11.5], [1.514, 0.114, 10.923], [7.491, 9.409, 8.378], [9.236, 10.458, 5.291], [0.541, 7.594, 7.809], [2.185, 0.481, 16.035], [6.641, 9.567, 5.262], [3.904, 3.24, 8.47], [10.012, 4.357, 8.84], [6.738, 9.823, 9.743], [6.643, 8.289, 7.577], [3.755, 7.229, 9.595], [9.094, 6.457, 14.367], [6.039, 0.559, 13.961], [7.672, 0.173, 7.369], [9.627, 8.316, 11.889], [0.144, 10.117, 7.576], [0.609, 8.67, 5.408], [5.844, 3.1, 6.706], [0.024, 8.908, 8.657], [0.727, 7.261, 6.208], [7.322, 1.73, 5.183], [8.77, 6.964, 11.629], [4.993, 7.047, 12.921], [2.739, 7.205, 14.008], [1.306, 0.767, 5.651], [0.179, 10.134, 5.946], [5.866, 1.141, 12.523], [0.671, 2.4, 7.624], [9.153, 5.866, 12.771], [3.73, 6.478, 6.475], [7.495, 7.1, 5.449], [5.01, 1.057, 9.378], [7.357, 3.101, 6.089], [7.744, 7.663, 18.229], [4.892, 4.02, 17.654], [7.584, 7.246, 23.206], [1.181, 3.75, 19.507], [8.688, 1.683, 16.311], [8.732, 1.996, 23.634], [5.168, 7.17, 17.939], [9.058, 3.748, 21.821], [10.33, 3.462, 18.061], [10.434, 8.82, 19.93], [3.481, 5.493, 23.632], [1.084, 3.744, 21.628], [1.045, 8.996, 23.587], [1.444, 0.346, 19.439], [9.166, 1.827, 18.314], [8.733, 8.994, 23.634], [5.906, 3.801, 19.391], [6.332, 3.748, 21.622], [9.261, 8.983, 18.248], [6.326, 0.493, 19.518], [1.38, 7.267, 19.424], [7.584, 3.746, 23.208], [3.487, 9.0, 23.631], [6.291, 8.998, 23.576], [4.923, 8.998, 22.101], [2.367, 5.35, 18.916], [10.175, 8.997, 22.112], [3.486, 1.997, 23.63], [5.389, 9.028, 19.852], [3.803, 3.746, 21.813], [0.94, 1.474, 15.804], [4.853, 6.254, 15.503], [10.475, 0.186, 17.902], [3.808, 7.247, 21.821], [10.554, 5.614, 19.967], [4.923, 1.998, 22.101], [7.587, 0.245, 23.208], [1.042, 1.998, 23.589], [10.175, 1.998, 22.113], [2.337, 3.745, 23.211], [1.459, 7.393, 15.935], [2.254, 5.592, 16.068], [9.056, 7.25, 21.816], [6.286, 5.497, 23.578], [2.337, 7.246, 23.212], [6.334, 7.245, 21.62], [1.086, 7.249, 21.627], [2.532, 9.06, 19.634], [3.806, 0.249, 21.814], [2.701, 7.602, 17.589], [4.939, 5.54, 20.023], [2.341, 0.246, 23.213], [2.299, 2.113, 19.414], [6.342, 6.971, 19.552], [1.498, 9.507, 15.488], [5.113, 2.026, 20.052], [5.399, 0.211, 17.858], [1.039, 5.501, 23.58], [7.331, 5.239, 19.253], [8.729, 5.499, 23.631], [4.92, 5.496, 22.103], [3.76, 5.681, 17.376], [6.291, 1.999, 23.575], [9.276, 0.625, 13.774], [8.187, 10.481, 19.051], [9.859, 0.229, 15.588], [10.682, 7.442, 17.64], [9.059, 0.246, 21.822], [1.085, 0.246, 21.632], [6.334, 0.246, 21.621], [4.095, 9.14, 18.045], [10.171, 5.5, 22.107], [4.742, 8.969, 16.089], [1.349, 7.689, 12.261], [10.537, 7.258, 14.435], [9.168, 5.477, 17.81], [2.486, 7.047, 10.536], [3.447, 0.961, 15.203], [5.463, 1.895, 16.099], [4.961, 2.496, 12.245], [8.722, 3.12, 14.308], [10.321, 1.855, 20.031], [2.622, 1.253, 10.371], [6.321, 3.457, 14.278], [6.573, 7.913, 16.157], [8.962, 10.476, 11.859], [7.291, 2.393, 18.748], [3.994, 9.579, 13.912], [9.099, 5.218, 15.375], [6.99, 2.515, 9.776]]}, "run_times": ["melt and quench of 2 cells with the learned potential PET-MAD, 64 runs (162 atoms): 1,998 to 7,492 s each on 4 vCPUs (AMD EPYC, Intel Xeon).", "r²SCAN relaxation, 128 runs (162 atoms): 122 to 1,138 s each on 16 vCPUs (AMD EPYC, Intel Xeon).", "HSE06 single point, 4 runs (162 atoms): 464 to 1,174 s each on 16 vCPUs (AMD EPYC, Intel Xeon)."]}